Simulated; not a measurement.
{"formula": "La2SnSe", "space_group": "Cmcm", "property": "relaxed structure and formation energy", "method": {"name": "r²SCAN+rVV10", "program": "dft"}, "notes": ["A learned potential took the relaxation's first steps, and DFT finished it. No distortion of lower symmetry was looked for, except any that an order of spins or orbitals brings, so the crystal may be unstable against one.", "The values with spin–orbit coupling rest on a further run, with no atom moved. All the others leave it out.", "The hull is built from a list of measured and predicted phases of these elements, in the same method. Most of those were relaxed by a learned potential and then loosely by DFT, which in a few left the potential's cell as it was.", "The states at the Fermi level are averaged over about 0.1 eV.", "A label such as La1 counts that element's sites, in the structure's order.", "The formation energy is relative to double hcp La, grey Sn and trigonal Se."], "values": {"formation_energy_eV_per_atom": -1.585, "energy_above_hull_meV_per_atom": 35, "cohesive_energy_eV_per_atom": 5.24, "band_gap_eV": 0.0, "states_at_fermi_level_per_eV_per_atom": 0.59, "unenhanced_sommerfeld_coefficient_mJ_per_K2_per_mol_of_atoms": 1.38, "density_g_per_cm3": 6.54, "volume_Å3_per_atom": 30.2, "magnetic_order": "none", "formation_energy_with_spin_orbit_eV_per_atom": -1.587, "band_gap_with_spin_orbit_eV": 0.0, "states_at_fermi_level_with_spin_orbit_per_eV_per_atom": 0.59, "dimensions_of_bonding": 3, "is_polar": false, "nearest_neighbours_Å": {"La–Se": 2.98, "Sn–Sn": 3.1}, "neighbours": {"La1": "1 Se at 2.98 Å, 6 Sn (4 at 3.21 and 2 at 3.54 Å) and 2 La at 3.95 Å", "La2": "5 Se (1 at 3.00 and 4 at 3.16 Å) and 1 Sn at 3.38 Å", "Sn": "2 Sn at 3.10 Å and 7 La (4 at 3.21, 1 at 3.38 and 2 at 3.54 Å)", "Se": "6 La (1 at 2.98, 1 at 3.00 and 4 at 3.16 Å) [SeLa₆ octahedron]"}, "lowest_mixture_of_other_formulas": [{"formula": "La4SnSe3", "space_group": "I4/mmm", "share_of_atoms": 0.667, "formation_energy_eV_per_atom": -1.958, "structure_is_from": "Alexandria"}, {"formula": "LaSn", "space_group": "Cmcm", "share_of_atoms": 0.333, "formation_energy_eV_per_atom": -0.943, "structure_is_from": "the Materials Project"}], "energy_above_that_mixture_meV_per_atom": 35}, "structure": {"cell": {"a": 4.518, "b": 24.175, "c": 4.424}, "sites": [["La", "4c", 0, 0.0677, 0.25], ["La", "4c", 0, 0.3151, 0.25], ["Sn", "4c", 0, 0.455, 0.25], ["Se", "4c", 0, 0.191, 0.25]], "relaxed_in": "r²SCAN+rVV10", "before_relaxation": {"source": "a calculated one from the Alexandria database", "space_group": "Cmcm", "cell": {"a": 4.525, "b": 24.281, "c": 4.441}, "sites": [["La", "4c", 0, 0.0681, 0.25], ["La", "4c", 0, 0.3147, 0.25], ["Sn", "4c", 0, 0.4554, 0.25], ["Se", "4c", 0, 0.191, 0.25]]}}, "notes_on_the_results": {"notes": ["Through its 1 Se, La1 shares corners with 5 La (La–Se–La 87 to 180°). Through its 5 Se, La2 shares edges with 8 La, and corners with 9 La (La–Se–La 87 to 180°). That count leaves out Sn.", "Another structure of this formula, one from Alexandria in space group I4_1/amd, lies 23 meV per atom below the crystal. That structure has a formation energy of −1.608 eV per atom and 31.9 Å³ per atom, and is listed with 8 atoms in its primitive cell. On its own mesh of k-points, that structure's gap is zero in r²SCAN+rVV10.", "No lower state came from starting with parallel or opposed spins. The first, coarse run had moments, which died in the relaxation."], "on_the_method": {"known_error": "On compounds with a large volume per atom in our tests, it missed measured formation enthalpies by 0.06 eV per atom and volumes by 1.7% on average. Its competing phases and elements may have used any of our builds. Put on one zero, their energies agreed within 0.13 meV per atom in nine of ten, but about one magnetic run in fifty ended in another state."}}, "run_times": {"relaxation_and_ground_state": ["The learned potential PET-MAD, first guess at the structure, which DFT may not use (8 atoms): 10 s on 4 vCPUs (AMD EPYC).", "r²SCAN+rVV10 single point, 9 runs (8 atoms): from 11 s (128 k-points, light settings) to 45 s (128 k-points, spin-polarised, light settings) on 4 vCPUs (AMD EPYC), summing to 4.0 min.", "r²SCAN+rVV10 single point, 3 runs: from 9 s (8 atoms, 432 k-points) to 23 s (16 atoms, 98 k-points, spin-polarised, light settings) on 16 vCPUs (AMD EPYC), summing to 53 s.", "r²SCAN+rVV10 relaxation, 2 runs (8 atoms, 144 k-points, spin-polarised, 6 steps): 19 to 22 s each on 16 vCPUs (AMD EPYC).", "r²SCAN+rVV10 single point with band energies (8 atoms, 243 k-points, bands at 177 k-points): 12 s on 16 vCPUs (AMD EPYC).", "r²SCAN+rVV10 single point with density of states (8 atoms, 100 k-points, 800-point k-mesh for the density of states): 13 s on 16 vCPUs (AMD EPYC).", "r²SCAN+rVV10+SOC single point with density of states (8 atoms, 100 k-points, 800-point k-mesh for the density of states): 37 s on 16 vCPUs (AMD EPYC).", "Together these used 58 vCPU-minutes."]}}